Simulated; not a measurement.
{"formula": "La3Al5O12", "space_group": "Ia-3d", "property": "shifts of the vibrations at Γ with pressure", "method": {"name": "harmonic modes at Γ, from force constants by perturbation theory in r²SCAN, in cells with 2% less and more volume, with the shape and atoms relaxed", "program": "The DFT code, with our own scripts for the modes and their slopes", "known_error": "In our tests on 14 insulators without moments, half of 62 measured slopes, all under 10 cm⁻¹ per GPa, were met within 0.4, and nine in ten within 1.1."}, "notes": ["A Grüneisen parameter is −d ln ν/d ln V, and a slope is that times the frequency over the bulk modulus, both at zero pressure and 0 K.", "In our tests, two codes' Grüneisen parameters differed by up to 0.15 for lines above 170 cm⁻¹, and mostly by up to 0.4 for those from 90 to 150, and none under 90 was compared. For a line near 90 cm⁻¹ that pressure softens fast, they were −5.9 and −4.4.", "Polar modes are taken at their transverse frequencies.", "The remaining notes are on the crystal's structure and ground state.", "The gap in r²SCAN is typically 20 to 30% too narrow, by our tests."], "structure": {"cell": {"a": 12.4}, "sites": [["La", "24c", 0.125, 0, 0.25], ["Al", "16a", 0, 0, 0], ["Al", "24d", 0.375, 0, 0.25], ["O", "96h", 0.0343, 0.0447, 0.6471]], "relaxed_in": "r²SCAN", "starting_structure": "a calculated one from the Materials Project"}, "values": {"highest_mode_slope_cm-1_per_GPa": 4.7, "highest_mode_gruneisen_parameter": 1.01, "least_gruneisen_parameter_of_modes_from_50_cm-1": 0.4, "modes": [{"frequency_cm-1": 91, "symmetry": "T1u", "allowed_in": "infrared", "gruneisen_parameter": 2.0, "slope_cm-1_per_GPa": 1.1, "kinetic_energy_and_motion": "La 90%"}, {"frequency_cm-1": 95, "symmetry": "T2u", "allowed_in": "neither Raman nor infrared", "gruneisen_parameter": 1.8, "slope_cm-1_per_GPa": 1.0, "kinetic_energy_and_motion": "La 91%"}, {"frequency_cm-1": 109, "symmetry": "T1g", "allowed_in": "neither Raman nor infrared", "gruneisen_parameter": 1.9, "slope_cm-1_per_GPa": 1.2, "kinetic_energy_and_motion": "La 97%"}, {"frequency_cm-1": 109, "symmetry": "T2g", "allowed_in": "Raman", "gruneisen_parameter": 2.8, "slope_cm-1_per_GPa": 1.8, "kinetic_energy_and_motion": "La 96%"}, {"frequency_cm-1": 116, "symmetry": "T1g", "allowed_in": "neither Raman nor infrared", "gruneisen_parameter": 1.8, "slope_cm-1_per_GPa": 1.2, "kinetic_energy_and_motion": "La 95%"}, {"frequency_cm-1": 124, "symmetry": "Eg", "allowed_in": "Raman", "gruneisen_parameter": 0.6, "slope_cm-1_per_GPa": 0.4, "kinetic_energy_and_motion": "La 74%, O 16%"}, {"frequency_cm-1": 126, "symmetry": "T1u", "allowed_in": "infrared", "gruneisen_parameter": 1.1, "slope_cm-1_per_GPa": 0.8, "kinetic_energy_and_motion": "La 85%"}, {"frequency_cm-1": 133, "symmetry": "A2g", "allowed_in": "neither Raman nor infrared", "gruneisen_parameter": 0.6, "slope_cm-1_per_GPa": 0.5, "kinetic_energy_and_motion": "La 82%"}, {"frequency_cm-1": 146, "symmetry": "A2u", "allowed_in": "neither Raman nor infrared", "gruneisen_parameter": 0.9, "slope_cm-1_per_GPa": 0.8, "kinetic_energy_and_motion": "La 75%, O 18%"}, {"frequency_cm-1": 147, "symmetry": "T2u", "allowed_in": "neither Raman nor infrared", "gruneisen_parameter": 0.4, "slope_cm-1_per_GPa": 0.3, "kinetic_energy_and_motion": "La 76%"}, {"frequency_cm-1": 165, "symmetry": "T1u", "allowed_in": "infrared", "gruneisen_parameter": 1.3, "slope_cm-1_per_GPa": 1.3, "kinetic_energy_and_motion": "Al 42%, O 38%, La 20%"}, {"frequency_cm-1": 174, "symmetry": "Eu", "allowed_in": "neither Raman nor infrared", "gruneisen_parameter": 1.22, "slope_cm-1_per_GPa": 1.2, "kinetic_energy_and_motion": "La 83%"}, {"frequency_cm-1": 177, "symmetry": "T2g", "allowed_in": "Raman", "gruneisen_parameter": 1.31, "slope_cm-1_per_GPa": 1.4, "kinetic_energy_and_motion": "La 94%"}, {"frequency_cm-1": 183, "symmetry": "T1g", "allowed_in": "neither Raman nor infrared", "gruneisen_parameter": 1.17, "slope_cm-1_per_GPa": 1.2, "kinetic_energy_and_motion": "La 69%, O 19%"}, {"frequency_cm-1": 199, "symmetry": "T1u", "allowed_in": "infrared", "gruneisen_parameter": 1.87, "slope_cm-1_per_GPa": 2.2, "kinetic_energy_and_motion": "Al 46%, O 39%"}, {"frequency_cm-1": 207, "symmetry": "T2u", "allowed_in": "neither Raman nor infrared", "gruneisen_parameter": 1.44, "slope_cm-1_per_GPa": 1.7, "kinetic_energy_and_motion": "O 42%, Al 42%, La 16%"}, {"frequency_cm-1": 224, "symmetry": "T1g", "allowed_in": "neither Raman nor infrared", "gruneisen_parameter": 1.96, "slope_cm-1_per_GPa": 2.5, "kinetic_energy_and_motion": "O 48%, Al 27%, La 25%"}, {"frequency_cm-1": 226, "symmetry": "T2g", "allowed_in": "Raman", "gruneisen_parameter": 1.92, "slope_cm-1_per_GPa": 2.5, "kinetic_energy_and_motion": "O 60%, Al 38%"}, {"frequency_cm-1": 234, "symmetry": "A2u", "allowed_in": "neither Raman nor infrared", "gruneisen_parameter": 1.51, "slope_cm-1_per_GPa": 2.1, "kinetic_energy_and_motion": "O 80%, La 17%"}, {"frequency_cm-1": 244, "symmetry": "T2g", "allowed_in": "Raman", "gruneisen_parameter": 1.35, "slope_cm-1_per_GPa": 1.9, "kinetic_energy_and_motion": "O 67%, Al 32%"}, {"frequency_cm-1": 245, "symmetry": "Eu", "allowed_in": "neither Raman nor infrared", "gruneisen_parameter": 1.3, "slope_cm-1_per_GPa": 1.9, "kinetic_energy_and_motion": "Al 52%, O 39%"}, {"frequency_cm-1": 261, "symmetry": "T1g", "allowed_in": "neither Raman nor infrared", "gruneisen_parameter": 1.43, "slope_cm-1_per_GPa": 2.2, "kinetic_energy_and_motion": "O 56%, Al 43%"}, {"frequency_cm-1": 269, "symmetry": "T2u", "allowed_in": "neither Raman nor infrared", "gruneisen_parameter": 0.83, "slope_cm-1_per_GPa": 1.3, "kinetic_energy_and_motion": "Al 67%, O 33%"}, {"frequency_cm-1": 271, "symmetry": "T1u", "allowed_in": "infrared", "gruneisen_parameter": 1.41, "slope_cm-1_per_GPa": 2.2, "kinetic_energy_and_motion": "O 74%"}, {"frequency_cm-1": 284, "symmetry": "T1g", "allowed_in": "neither Raman nor infrared", "gruneisen_parameter": 1.64, "slope_cm-1_per_GPa": 2.7, "kinetic_energy_and_motion": "O 95%"}, {"frequency_cm-1": 284, "symmetry": "T2g", "allowed_in": "Raman", "gruneisen_parameter": 1.41, "slope_cm-1_per_GPa": 2.3, "kinetic_energy_and_motion": "O 87%"}, {"frequency_cm-1": 285, "symmetry": "T2u", "allowed_in": "neither Raman nor infrared", "gruneisen_parameter": 1.76, "slope_cm-1_per_GPa": 2.9, "kinetic_energy_and_motion": "O 66%, Al 28%"}, {"frequency_cm-1": 286, "symmetry": "Eg", "allowed_in": "Raman", "gruneisen_parameter": 1.77, "slope_cm-1_per_GPa": 3.0, "kinetic_energy_and_motion": "O 88%"}, {"frequency_cm-1": 303, "symmetry": "A1u", "allowed_in": "neither Raman nor infrared", "gruneisen_parameter": 1.21, "slope_cm-1_per_GPa": 2.1, "kinetic_energy_and_motion": "O 55%, Al 45%"}, {"frequency_cm-1": 308, "symmetry": "T1u", "allowed_in": "infrared", "gruneisen_parameter": 1.45, "slope_cm-1_per_GPa": 2.6, "kinetic_energy_and_motion": "Al 49%, O 43%"}, {"frequency_cm-1": 308, "symmetry": "T2u", "allowed_in": "neither Raman nor infrared", "gruneisen_parameter": 0.86, "slope_cm-1_per_GPa": 1.5, "kinetic_energy_and_motion": "O 55%, Al 43%"}, {"frequency_cm-1": 311, "symmetry": "Eg", "allowed_in": "Raman", "gruneisen_parameter": 1.3, "slope_cm-1_per_GPa": 2.3, "kinetic_energy_and_motion": "O 90%"}, {"frequency_cm-1": 314, "symmetry": "Eu", "allowed_in": "neither Raman nor infrared", "gruneisen_parameter": 1.65, "slope_cm-1_per_GPa": 3.0, "kinetic_energy_and_motion": "Al 65%, O 33%"}, {"frequency_cm-1": 314, "symmetry": "A2g", "allowed_in": "neither Raman nor infrared", "gruneisen_parameter": 1.46, "slope_cm-1_per_GPa": 2.6, "kinetic_energy_and_motion": "O 87%"}, {"frequency_cm-1": 329, "symmetry": "T2u", "allowed_in": "neither Raman nor infrared", "gruneisen_parameter": 1.91, "slope_cm-1_per_GPa": 3.6, "kinetic_energy_and_motion": "O 66%, Al 33%"}, {"frequency_cm-1": 339, "symmetry": "T2g", "allowed_in": "Raman", "gruneisen_parameter": 1.14, "slope_cm-1_per_GPa": 2.2, "kinetic_energy_and_motion": "O 77%, Al 22%"}, {"frequency_cm-1": 341, "symmetry": "T1u", "allowed_in": "infrared", "gruneisen_parameter": 1.68, "slope_cm-1_per_GPa": 3.3, "kinetic_energy_and_motion": "O 53%, Al 43%"}, {"frequency_cm-1": 341, "symmetry": "A1g", "allowed_in": "Raman", "gruneisen_parameter": 1.67, "slope_cm-1_per_GPa": 3.3, "kinetic_energy_and_motion": "O 100%"}, {"frequency_cm-1": 349, "symmetry": "Eu", "allowed_in": "neither Raman nor infrared", "gruneisen_parameter": 1.23, "slope_cm-1_per_GPa": 2.5, "kinetic_energy_and_motion": "O 89%"}, {"frequency_cm-1": 350, "symmetry": "T1g", "allowed_in": "neither Raman nor infrared", "gruneisen_parameter": 0.93, "slope_cm-1_per_GPa": 1.9, "kinetic_energy_and_motion": "O 92%"}, {"frequency_cm-1": 356, "symmetry": "T2u", "allowed_in": "neither Raman nor infrared", "gruneisen_parameter": 1.58, "slope_cm-1_per_GPa": 3.3, "kinetic_energy_and_motion": "O 73%, Al 25%"}, {"frequency_cm-1": 369, "symmetry": "T2g", "allowed_in": "Raman", "gruneisen_parameter": 0.96, "slope_cm-1_per_GPa": 2.1, "kinetic_energy_and_motion": "O 70%, Al 30%"}, {"frequency_cm-1": 372, "symmetry": "T1u", "allowed_in": "infrared", "gruneisen_parameter": 1.02, "slope_cm-1_per_GPa": 2.2, "kinetic_energy_and_motion": "O 62%, Al 35%"}, {"frequency_cm-1": 380, "symmetry": "Eg", "allowed_in": "Raman", "gruneisen_parameter": 1.15, "slope_cm-1_per_GPa": 2.5, "kinetic_energy_and_motion": "O 82%"}, {"frequency_cm-1": 383, "symmetry": "T1g", "allowed_in": "neither Raman nor infrared", "gruneisen_parameter": 0.76, "slope_cm-1_per_GPa": 1.7, "kinetic_energy_and_motion": "O 87%"}, {"frequency_cm-1": 383, "symmetry": "A1u", "allowed_in": "neither Raman nor infrared", "gruneisen_parameter": 0.98, "slope_cm-1_per_GPa": 2.2, "kinetic_energy_and_motion": "O 58%, Al 42%"}, {"frequency_cm-1": 386, "symmetry": "A2u", "allowed_in": "neither Raman nor infrared", "gruneisen_parameter": 0.88, "slope_cm-1_per_GPa": 2.0, "kinetic_energy_and_motion": "O 88%"}, {"frequency_cm-1": 388, "symmetry": "T1u", "allowed_in": "infrared", "gruneisen_parameter": 0.88, "slope_cm-1_per_GPa": 2.0, "kinetic_energy_and_motion": "O 83%, Al 16%"}, {"frequency_cm-1": 390, "symmetry": "T1g", "allowed_in": "neither Raman nor infrared", "gruneisen_parameter": 0.68, "slope_cm-1_per_GPa": 1.5, "kinetic_energy_and_motion": "O 82%, Al 17%"}, {"frequency_cm-1": 392, "symmetry": "Eu", "allowed_in": "neither Raman nor infrared", "gruneisen_parameter": 1.8, "slope_cm-1_per_GPa": 4.1, "kinetic_energy_and_motion": "O 66%, Al 34%; stretches Al–O"}, {"frequency_cm-1": 399, "symmetry": "T2u", "allowed_in": "neither Raman nor infrared", "gruneisen_parameter": 1.66, "slope_cm-1_per_GPa": 3.9, "kinetic_energy_and_motion": "O 62%, Al 38%; stretches Al–O"}, {"frequency_cm-1": 404, "symmetry": "A2g", "allowed_in": "neither Raman nor infrared", "gruneisen_parameter": 0.83, "slope_cm-1_per_GPa": 1.9, "kinetic_energy_and_motion": "O 65%, Al 29%"}, {"frequency_cm-1": 411, "symmetry": "T1u", "allowed_in": "infrared", "gruneisen_parameter": 1.35, "slope_cm-1_per_GPa": 3.2, "kinetic_energy_and_motion": "O 55%, Al 45%; stretches Al–O"}, {"frequency_cm-1": 413, "symmetry": "T2g", "allowed_in": "Raman", "gruneisen_parameter": 0.82, "slope_cm-1_per_GPa": 2.0, "kinetic_energy_and_motion": "O 74%, Al 26%"}, {"frequency_cm-1": 415, "symmetry": "T1u", "allowed_in": "infrared", "gruneisen_parameter": 1.74, "slope_cm-1_per_GPa": 4.2, "kinetic_energy_and_motion": "Al 64%, O 34%; stretches Al–O"}, {"frequency_cm-1": 424, "symmetry": "T2u", "allowed_in": "neither Raman nor infrared", "gruneisen_parameter": 1.78, "slope_cm-1_per_GPa": 4.4, "kinetic_energy_and_motion": "Al 73%, O 25%; stretches Al–O"}, {"frequency_cm-1": 426, "symmetry": "T1g", "allowed_in": "neither Raman nor infrared", "gruneisen_parameter": 0.9, "slope_cm-1_per_GPa": 2.2, "kinetic_energy_and_motion": "O 90%"}, {"frequency_cm-1": 427, "symmetry": "A1u", "allowed_in": "neither Raman nor infrared", "gruneisen_parameter": 1.22, "slope_cm-1_per_GPa": 3.0, "kinetic_energy_and_motion": "O 51%, Al 49%"}, {"frequency_cm-1": 428, "symmetry": "Eu", "allowed_in": "neither Raman nor infrared", "gruneisen_parameter": 1.12, "slope_cm-1_per_GPa": 2.8, "kinetic_energy_and_motion": "O 58%, Al 42%"}, {"frequency_cm-1": 440, "symmetry": "A2u", "allowed_in": "neither Raman nor infrared", "gruneisen_parameter": 1.4, "slope_cm-1_per_GPa": 3.6, "kinetic_energy_and_motion": "Al 85%; stretches Al–O"}, {"frequency_cm-1": 450, "symmetry": "T1u", "allowed_in": "infrared", "gruneisen_parameter": 0.92, "slope_cm-1_per_GPa": 2.4, "kinetic_energy_and_motion": "O 61%, Al 36%"}, {"frequency_cm-1": 452, "symmetry": "T2g", "allowed_in": "Raman", "gruneisen_parameter": 0.86, "slope_cm-1_per_GPa": 2.3, "kinetic_energy_and_motion": "O 95%"}, {"frequency_cm-1": 478, "symmetry": "T1u", "allowed_in": "infrared", "gruneisen_parameter": 1.15, "slope_cm-1_per_GPa": 3.2, "kinetic_energy_and_motion": "O 61%, Al 36%; stretches Al–O"}, {"frequency_cm-1": 483, "symmetry": "Eg", "allowed_in": "Raman", "gruneisen_parameter": 0.6, "slope_cm-1_per_GPa": 1.7, "kinetic_energy_and_motion": "O 80%, Al 19%"}, {"frequency_cm-1": 490, "symmetry": "T2u", "allowed_in": "neither Raman nor infrared", "gruneisen_parameter": 0.76, "slope_cm-1_per_GPa": 2.2, "kinetic_energy_and_motion": "O 86%"}, {"frequency_cm-1": 500, "symmetry": "Eu", "allowed_in": "neither Raman nor infrared", "gruneisen_parameter": 0.82, "slope_cm-1_per_GPa": 2.4, "kinetic_energy_and_motion": "O 84%"}, {"frequency_cm-1": 502, "symmetry": "A2g", "allowed_in": "neither Raman nor infrared", "gruneisen_parameter": 0.82, "slope_cm-1_per_GPa": 2.4, "kinetic_energy_and_motion": "O 70%, Al 30%"}, {"frequency_cm-1": 510, "symmetry": "T2g", "allowed_in": "Raman", "gruneisen_parameter": 0.85, "slope_cm-1_per_GPa": 2.5, "kinetic_energy_and_motion": "O 97%"}, {"frequency_cm-1": 513, "symmetry": "T1g", "allowed_in": "neither Raman nor infrared", "gruneisen_parameter": 1.04, "slope_cm-1_per_GPa": 3.1, "kinetic_energy_and_motion": "O 95%"}, {"frequency_cm-1": 520, "symmetry": "T1u", "allowed_in": "infrared", "gruneisen_parameter": 0.85, "slope_cm-1_per_GPa": 2.6, "kinetic_energy_and_motion": "O 72%, Al 28%"}, {"frequency_cm-1": 522, "symmetry": "Eg", "allowed_in": "Raman", "gruneisen_parameter": 0.8, "slope_cm-1_per_GPa": 2.4, "kinetic_energy_and_motion": "O 94%"}, {"frequency_cm-1": 536, "symmetry": "T2u", "allowed_in": "neither Raman nor infrared", "gruneisen_parameter": 1.13, "slope_cm-1_per_GPa": 3.5, "kinetic_energy_and_motion": "O 83%, Al 16%; stretches Al–O"}, {"frequency_cm-1": 542, "symmetry": "A1g", "allowed_in": "Raman", "gruneisen_parameter": 0.78, "slope_cm-1_per_GPa": 2.5, "kinetic_energy_and_motion": "O 100%"}, {"frequency_cm-1": 546, "symmetry": "T2u", "allowed_in": "neither Raman nor infrared", "gruneisen_parameter": 0.76, "slope_cm-1_per_GPa": 2.4, "kinetic_energy_and_motion": "O 75%, Al 24%"}, {"frequency_cm-1": 575, "symmetry": "T2g", "allowed_in": "Raman", "gruneisen_parameter": 0.74, "slope_cm-1_per_GPa": 2.5, "kinetic_energy_and_motion": "O 83%, Al 17%"}, {"frequency_cm-1": 590, "symmetry": "Eu", "allowed_in": "neither Raman nor infrared", "gruneisen_parameter": 0.75, "slope_cm-1_per_GPa": 2.6, "kinetic_energy_and_motion": "O 83%, Al 15%"}, {"frequency_cm-1": 591, "symmetry": "A1u", "allowed_in": "neither Raman nor infrared", "gruneisen_parameter": 1.22, "slope_cm-1_per_GPa": 4.2, "kinetic_energy_and_motion": "O 82%, Al 18%; stretches Al–O"}, {"frequency_cm-1": 627, "symmetry": "T1g", "allowed_in": "neither Raman nor infrared", "gruneisen_parameter": 1.68, "slope_cm-1_per_GPa": 6.1, "kinetic_energy_and_motion": "O 62%, Al 37%; stretches Al–O"}, {"frequency_cm-1": 638, "symmetry": "T2g", "allowed_in": "Raman", "gruneisen_parameter": 1.61, "slope_cm-1_per_GPa": 6.0, "kinetic_energy_and_motion": "O 64%, Al 36%; stretches Al–O"}, {"frequency_cm-1": 648, "symmetry": "T1u", "allowed_in": "infrared", "gruneisen_parameter": 1.51, "slope_cm-1_per_GPa": 5.7, "kinetic_energy_and_motion": "O 62%, Al 38%; stretches Al–O"}, {"frequency_cm-1": 650, "symmetry": "T2u", "allowed_in": "neither Raman nor infrared", "gruneisen_parameter": 1.46, "slope_cm-1_per_GPa": 5.5, "kinetic_energy_and_motion": "O 71%, Al 29%; stretches Al–O"}, {"frequency_cm-1": 663, "symmetry": "T2g", "allowed_in": "Raman", "gruneisen_parameter": 1.53, "slope_cm-1_per_GPa": 5.9, "kinetic_energy_and_motion": "O 54%, Al 46%; stretches Al–O"}, {"frequency_cm-1": 664, "symmetry": "Eg", "allowed_in": "Raman", "gruneisen_parameter": 1.19, "slope_cm-1_per_GPa": 4.6, "kinetic_energy_and_motion": "O 98%; stretches Al–O"}, {"frequency_cm-1": 668, "symmetry": "T1u", "allowed_in": "infrared", "gruneisen_parameter": 1.48, "slope_cm-1_per_GPa": 5.7, "kinetic_energy_and_motion": "O 62%, Al 38%; stretches Al–O"}, {"frequency_cm-1": 677, "symmetry": "T1g", "allowed_in": "neither Raman nor infrared", "gruneisen_parameter": 1.13, "slope_cm-1_per_GPa": 4.4, "kinetic_energy_and_motion": "O 91%; stretches Al–O"}, {"frequency_cm-1": 695, "symmetry": "Eg", "allowed_in": "Raman", "gruneisen_parameter": 1.41, "slope_cm-1_per_GPa": 5.7, "kinetic_energy_and_motion": "O 51%, Al 48%; stretches Al–O"}, {"frequency_cm-1": 697, "symmetry": "Eu", "allowed_in": "neither Raman nor infrared", "gruneisen_parameter": 1.4, "slope_cm-1_per_GPa": 5.7, "kinetic_energy_and_motion": "O 53%, Al 47%; stretches Al–O"}, {"frequency_cm-1": 698, "symmetry": "A2u", "allowed_in": "neither Raman nor infrared", "gruneisen_parameter": 1.17, "slope_cm-1_per_GPa": 4.8, "kinetic_energy_and_motion": "O 100%; stretches Al–O"}, {"frequency_cm-1": 703, "symmetry": "Eu", "allowed_in": "neither Raman nor infrared", "gruneisen_parameter": 1.13, "slope_cm-1_per_GPa": 4.6, "kinetic_energy_and_motion": "O 87%; stretches Al–O"}, {"frequency_cm-1": 703, "symmetry": "T2u", "allowed_in": "neither Raman nor infrared", "gruneisen_parameter": 1.22, "slope_cm-1_per_GPa": 5.0, "kinetic_energy_and_motion": "O 64%, Al 35%; stretches Al–O"}, {"frequency_cm-1": 718, "symmetry": "T2u", "allowed_in": "neither Raman nor infrared", "gruneisen_parameter": 1.19, "slope_cm-1_per_GPa": 5.0, "kinetic_energy_and_motion": "O 84%, Al 16%; stretches Al–O"}, {"frequency_cm-1": 722, "symmetry": "T1u", "allowed_in": "infrared", "gruneisen_parameter": 1.3, "slope_cm-1_per_GPa": 5.5, "kinetic_energy_and_motion": "O 61%, Al 39%; stretches Al–O"}, {"frequency_cm-1": 728, "symmetry": "A1g", "allowed_in": "Raman", "gruneisen_parameter": 1.09, "slope_cm-1_per_GPa": 4.6, "kinetic_energy_and_motion": "O 100%; stretches Al–O"}, {"frequency_cm-1": 739, "symmetry": "T1g", "allowed_in": "neither Raman nor infrared", "gruneisen_parameter": 1.23, "slope_cm-1_per_GPa": 5.3, "kinetic_energy_and_motion": "O 77%, Al 22%; stretches Al–O"}, {"frequency_cm-1": 785, "symmetry": "A2g", "allowed_in": "neither Raman nor infrared", "gruneisen_parameter": 1.2, "slope_cm-1_per_GPa": 5.5, "kinetic_energy_and_motion": "O 67%, Al 32%; stretches Al–O"}, {"frequency_cm-1": 798, "symmetry": "T2g", "allowed_in": "Raman", "gruneisen_parameter": 1.12, "slope_cm-1_per_GPa": 5.2, "kinetic_energy_and_motion": "O 65%, Al 34%; stretches Al–O"}, {"frequency_cm-1": 805, "symmetry": "A1u", "allowed_in": "neither Raman nor infrared", "gruneisen_parameter": 1.01, "slope_cm-1_per_GPa": 4.7, "kinetic_energy_and_motion": "O 54%, Al 46%; stretches Al–O"}], "bulk_modulus_GPa": 172}, "ground_state": {"method": "r²SCAN", "program": "dft", "energy_above_hull_meV_per_atom": 70, "magnetic_order": "none"}, "notes_on_the_results": {"notes": ["A separate calculation of its harmonic spectrum, by frozen waves, found no imaginary mode at its own wavevectors."]}, "run_times": {"this_property": ["r²SCAN relaxation in a fixed cell, 3 runs (80 atoms, 4×4×4 k-mesh): from 44 s (2 steps) to 63 s (3 steps) on 16 vCPUs (AMD EPYC), summing to 2.5 min.", "r²SCAN DFPT Γ-point phonons with their ground state, 3 runs (80 atoms, 3×3×3 k-mesh): 2.2 to 4.8 min each on 16 vCPUs, summing to 9.7 min.", "Together these used 3.2 vCPU-hours."]}}